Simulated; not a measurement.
{"formula": "Nb6FeP2", "space_group": "P-62m", "property": "magnetic ground state among collinear orders", "method": {"name": "r²SCAN", "program": "dft", "known_error": "On metals of V to Ni other than oxides and halides in our tests, it told rightly whether a magnet has a net moment or is an antiferromagnet in 82 of 96, made strong magnets' net moments 14% too large on average, and gave moments to 13 of 22 that have no magnetic order. Its competing phases and elements may have used any of our builds. Put on one zero, their energies agreed within 0.13 meV per atom in nine of ten, but about one magnetic run in fifty ended in another state."}, "notes": ["The moments are spins alone, and a site's is that within a sphere whose radius is about 0.4 of its atom's shortest bond.", "r²SCAN puts the magnetic metals Cr, Fe and Co too low in energy beside many of their compounds, so one that has been made can seem unstable, most of all where that element is among its competing phases.", "Plain r²SCAN's moments in the antiferromagnetic metals that we tested were about right where the measured ones are large, but 1 to 2 μB too high where those are about 2 μB or less. Plain r²SCAN also gives moments, small or large, to many metals that have no magnetic order."], "caution": "Some of these results are doubtful; see the notes after them.", "values": {"magnetic_order": "antiferromagnetic", "kind_of_order_is_decided_in_this_method": true, "net_moment_μB_per_formula_unit": 0.0, "site_moments_μB": {"Fe": [1.04, -1.04]}, "list_of_orders": [{"order": "spins opposed in all of the Fe–Fe pairs at 3.42 Å and 1/3 at 6.93 Å", "energy_meV_per_magnetic_atom": -11.9}, {"order": "the ground state's order (spins opposed in all of the Fe–Fe pairs at 3.42 Å and none at 6.93 Å)", "energy_meV_per_magnetic_atom": -10.0}, {"order": "spins opposed in all of the Fe–Fe pairs at 3.42 Å and 2/3 at 6.93 Å (0.8 μB on Fe)", "energy_meV_per_magnetic_atom": -7.0}, {"order": "spins opposed in half of the Fe–Fe pairs at 3.42 Å and 2/3 at 6.93 Å (0.8 μB on Fe)", "energy_meV_per_magnetic_atom": -6.8}, {"order": "no moments", "energy_meV_per_magnetic_atom": 0}]}, "structure": {"cell": {"a": 6.929, "c": 3.426}, "sites": [["Nb", "3f", 0.4193, 0, 0], ["Nb", "3g", 0.7468, 0, 0.5], ["Fe", "1a", 0, 0, 0], ["P", "2d", "1/3", "2/3", 0.5]], "relaxed_in": "r²SCAN", "starting_structure": "a calculated one from the Alexandria database"}, "ground_state": {"method": "r²SCAN", "program": "dft", "energy_above_hull_meV_per_atom": 110}, "notes_on_the_results": {"notes": ["By their coarse meshes of k-points, the list's energies can be several meV off.", "Spins are opposed in all of the Fe–Fe pairs at 3.43 Å. The spins form alternating (001) layers, 3.4 Å apart.", "This is the lowest state found from 13 collinear starts. The list's distances and energies, per Fe, are from rougher runs with fewer k-points, on the structure relaxed from parallel spins. With the two compared states relaxed and with the full k-points, this state lies 15.1 meV per Fe below the state without moments. The order that is lowest in the list ends 0.8 meV per Fe above this one. The list leaves out further states, from −4.3 up."]}}